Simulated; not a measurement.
{"formula": "BaRh2Zn3", "space_group": "Cmcm", "property": "optical response and colour of a metal", "method": {"name": "r²SCAN", "program": "dft", "known_error": "In our tests on 21 metals, its reflectance near 633 nm missed the measured one by 4 percentage points in the median, but by 19 to 28 in copper, TiN and AuAl₂, and in an earlier test by 38 in VN."}, "notes": ["The spectrum is that of independent particles, without local fields or spin–orbit coupling. The free electrons' damping isn't calculated, but taken as 0.1 eV. The transitions between bands are smeared by 0.1 eV, and their lifetimes, which would smooth peaks and dips, are left out.", "A reflectance is a flat surface's at normal incidence, and the colour is that of its mirror reflection in daylight. They and ε are means over polarisations. The film is free-standing and has that mean ε, and the sunlight is AM1.5G. The sphere is far smaller than the wavelength, and a value for a range is a mean over photon energy.", "The lowest plasmon is taken as the first energy at which ε₁ rises through zero with an ε₂ under 2, or under 5 if that zero is sharp. The strongest peak of energy loss can lie far higher. Over 8 eV ε₁ often grazes zero, so the plasmon can be many eV wide, and another zero could have counted. Its energy hasn't been tested against measurement."], "structure": {"cell": {"a": 10.286, "b": 7.83, "c": 5.772}, "sites": [["Ba", "4c", 0, 0.1592, 0.25], ["Rh", "8e", 0.303, 0, 0], ["Zn", "4c", 0, 0.5672, 0.25], ["Zn", "8g", 0.2022, 0.7709, 0.25]], "relaxed_in": "r²SCAN", "starting_structure": "a calculated one from the Open Quantum Materials Database"}, "values": {"unscreened_plasma_energy_of_free_electrons_eV": 2.51, "least_unscreened_plasma_energy_over_polarisations_eV": 1.79, "polarisation_of_plasmon_and_onset": "along b", "lowest_plasmon_eV": 10.2, "interband_onset_eV": null, "reflectance_percent": {"450 nm": 49, "550 nm": 58, "633 nm": 60, "650 nm": 60}, "permittivity_at_633_nm": {"ε1": -5.9, "ε2": 17}, "interband_ε2": {"0.5 eV": 60, "0.75 eV": 47, "1 eV": 44, "1.25 eV": 31, "1.5 eV": 27, "2 eV": 16, "3 eV": 7.5, "5 eV": 4.9}, "plasmonic_quality_−ε1/ε2_at_633_nm": 0.35, "colour_CIELAB": {"L*": 81, "a*": -1, "b*": 8, "C*": 8}, "sunlight_absorbed_by_an_opaque_piece_percent": 41, "daylight_through_a_10_nm_film_percent": 31, "width_of_hyperbolic_range_eV": 0.0, "absorption_of_a_small_sphere_in_water_um2_per_um3": {"400 to 700 nm": 25, "700 to 1350 nm": 4.8}, "mean_interband_ε2_from_800_to_2500_nm": 41}, "ground_state": {"method": "r²SCAN", "program": "dft", "energy_above_hull_meV_per_atom": 0, "magnetic_order": "none"}, "notes_on_the_results": {"notes": ["The free electrons' plasma energy is 2.51 eV (1.8 along a, 3.1 along b and 2.4 along c). The plasmon is given for light polarised along b, where the crystal conducts best. That polarisation's ε₁ first rises through zero at 0.41 eV, but with an ε₂ of 87 that is too damped to count as a plasmon. The lowest zero that is sharp, or has little loss, is the plasmon at 10.20 eV.", "For light polarised along b, the ε₂ of the transitions between bands is already over 1 at 0.3 eV, the lowest energy that is looked at, so no onset is given. A clear window, in which it stays under 1 just above the plasmon, is looked for only where the plasmon lies under 5 eV.", "At 633 nm, by axis, ε is −4.7 + 19i along a, −11 + 14i along b and −2.1 + 17i along c. Depending on the polarisation, it reflects 58% along a, 67% along b and 54% along c, a contrast of 13 points.", "The absorption of a small sphere of it in water has no strong, clear peak between 0.5 and 5 eV, but rises to 71 μm² per μm³ by 5 eV. The sphere's plasmon needs ε₁ near −3.5 and a small ε₂.", "From 4.50 eV to 6.49 eV, ε₁ is negative for one polarisation and positive for another, and that is the widest of several such stretches. But to count as hyperbolic it has to be larger in size than ε₂ in both, and no such range is 0.05 eV wide. Within that stretch it comes nearest at 4.88 eV, where ε is −1.2 + 5.5i along a, −0.69 + 4.9i along b and 1.3 + 4.7i along c."]}, "run_times": {"this_property": ["r²SCAN single point with independent-particle optics (12 atoms, 240 k-points, 120-point k-mesh for the optics, 179 bands, k·p interpolation between the k-points): 2.1 min on 4 vCPUs (AMD EPYC)."]}}